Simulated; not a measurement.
{"film": "densified amorphous SiO₂", "guest": "Pd", "charge": "0", "method": "Plane-wave PAW DFT in our DFT code, at Γ, in fixed periodic cells with one added atom of the guest. Many starts were proposed by a learned potential, and r²SCAN found every structure here, with a cutoff of 330 eV, coarse grids and a held total spin. Energies are single points at those structures, with a free spin and the program's search for lower electronic states, in r²SCAN, r²SCAN+rVV10 and PBEsol at 570 eV, and in HSE06 and DD-PBE0 at 510 eV. (The cutoffs are smooth, and the program's warnings quote their upper ends, 10% higher.) Another method may prefer another site, spin or path than r²SCAN's. DD-PBE0 is PBE0 with 1/ε∞ of exact exchange, here 0.43. A full shell with a wide gap was tested for a magnetic state only in r²SCAN. There is no spin–orbit coupling, and no thermal or zero-point term. A cell's highest filled and lowest empty Kohn–Sham levels are given where they lie at the guest, shifted for its images, which can put them outside the gap.", "cells": "The film is modelled by 5 periodic cells, with no surface, which were chosen from 12 for a low energy and a wide gap. Each was built from chosen groups, with no dangling bond, by Wooten, Winer and Weaire's bond switching on our own rough springs, at a chosen 2.7 g/cm³, so its chemistry is assumed, and a deposited film has more defects. The learned potential PET-MAD-S 1.6 then relaxed each, with or without a brief anneal, and kept whichever of 40 or more local disturbances lowered it, and r²SCAN+rVV10 relaxed it to zero stress. This record uses 2 of them.", "check_against_measurements": "This film and charge haven't been checked. In the method's main check, which it missed, singly charged ions' barriers in SiO₂ and As₂Se₃ were about a quarter too low. Six looser comparisons were from 56% too low to 31% too high, and four disputed or doubtful measurements were missed by factors of 2 to 9.", "known_errors": "Cells' barriers scatter by a median 21% of their mean. A missed chain leaves a barrier too high, and a missed site too low. Searched twice as hard from another seed, 11 barriers under 2.8 eV moved by a mean of 7% (37% at worst). Higher ones are usually too high: 11 moved by a mean of 12% (39% at worst), mostly downwards. The RPA, at r²SCAN's structures, differed from 113 full shells' barriers by a mean of 4%, and VASP's r²SCAN from 14 barriers by 1%. In cells four times as large, 9 barriers at charge +1 moved by a mean of 1.4%, and 3 other saddles weren't found again. Real films have rarer and deeper traps, and other defects, than a few small cells do.", "film_alone": {"atoms_in_a_cell": {"Si": 40, "O": 80}, "density_g_per_cm3": 2.57, "r²SCAN_permittivity_at_Γ_as_a_median_of_three_cells": {"static": 4.32, "optical": 2.33}, "gap_at_Γ_eV": {"r²SCAN": 6.37, "r²SCAN+rVV10": 6.26, "PBEsol": 5.62, "HSE06": 7.54, "DD-PBE0": 10.23}}, "definitions": "A cell's barrier is the highest top on the lowest chain of hops found that takes the guest from its lowest site to a site at least 10 Å away, and counts from the lowest site. The search, in r²SCAN, pulled the guest from the low sites in many directions, ran elastic bands between some of them, converged the saddles that mattered, and relaxed to both sides of each. The other methods were run only at the first site and r²SCAN's one or two highest tops, so they can miss their own highest. It's that atom's own barrier, with no field and no other defect. The charge is the whole cell's, and the barrier has no correction for its images. The film's strain energy is that of its atoms as they stand, with the guest taken away, over the untouched film. Its lasting change compares the last site with the first, each emptied and relaxed. Two of the film's atoms count as bonded up to 0.33 Å over their covalent radii's sum, unless both are Si, Ge, B or P and they share two or more N, O or C neighbours. A bond is listed as broken or made only if their distance also changes by over 0.5 Å, and a metal's contacts with metals, Si or Ge aren't listed.", "this_charge's_mean_energy_over_the_stablest_at_mid-gap_eV": {"r²SCAN": 0.0, "HSE06": 0.19}, "mean_barrier_eV": {"r²SCAN": 0.92, "r²SCAN+rVV10": 0.92, "PBEsol": 0.8, "HSE06": 0.86, "DD-PBE0": 0.86}, "methods_spread_percent_of_r²SCAN's": 13, "methods_agree_on_the_cells'_order": true, "rates": {"about": "log₁₀ of the rate a second of such a move, from each method's mean barrier, with an assumed prefactor of 10¹³ a second, no field, and the film and the charge unchanged. An error of 0.2 eV is 1.5 powers of ten at 400 °C.", "100 °C": {"r²SCAN": 0.6, "r²SCAN+rVV10": 0.6, "PBEsol": 2.2, "HSE06": 1.4, "DD-PBE0": 1.4, "r²SCAN's_slowest_and_fastest_cells": [-3.6, 4.8]}, "400 °C": {"r²SCAN": 6.1, "r²SCAN+rVV10": 6.1, "PBEsol": 7.0, "HSE06": 6.6, "DD-PBE0": 6.6, "r²SCAN's_slowest_and_fastest_cells": [3.8, 8.5]}}, "by_cell": {"cell 1": {"search": "195 pulls and 5 bands met 59 sites and 20 converged saddles, in 5,197 force calls, of which the last 3,823 gained little or nothing.", "barrier_eV": {"r²SCAN": 1.23, "r²SCAN+rVV10": 1.22, "PBEsol": 1.01, "HSE06": 1.22, "DD-PBE0": 1.24}, "r²SCAN": {"lowest_site": {"film's_bonds_changed": "none", "neighbours_Å": "O 2.10, O 2.20, Si 2.31", "guest's_Bader_charge_e": -0.01, "cell's_moment_μB": 0, "highest_filled_level": {"over_the_film's_valence_edge_eV": 2.77, "share_on_the_guest": 0.83}, "lowest_empty_level": {"over_the_film's_valence_edge_eV": 5.94, "share_on_the_guest": 0.29}, "film's_strain_energy_eV": 1.05, "atoms_within_3.6_Å_of_the_guest_xyz": "O 0.88 -1.15 -1.53; O -0.22 1.18 1.85; Si 1.79 -1.46 -0.07; Si -1.61 0.50 2.40; O -2.65 0.52 1.16; O 1.82 -1.78 1.58; O 2.98 -0.36 -0.29; O 2.20 1.88 1.10; O -0.91 3.00 -0.26; Si 1.25 1.70 2.38; Si -0.11 -1.93 -2.55; O -0.37 1.79 -2.65; O -2.60 1.36 -1.40; O -1.36 -1.03 2.83; Si -1.46 2.48 -1.71; O -1.09 -0.76 -3.14; Si 3.34 1.13 0.20; O -0.85 -3.06 -1.65"}, "highest_top": {"distance_from_the_lowest_site_Å": 4.8, "film's_bonds_changed_since_then": "none", "neighbours_Å": "O 2.20, O 2.23, Si 2.34", "guest's_Bader_charge_e": -0.03, "cell's_moment_μB": 0, "highest_filled_level": {"over_the_film's_valence_edge_eV": 2.96, "share_on_the_guest": 0.77}, "film's_strain_energy_eV": 1.07, "atoms_within_3.6_Å_of_the_guest_xyz": "O -1.91 0.11 -1.09; O 1.37 1.32 1.16; Si -2.25 -0.32 0.54; O -1.65 -0.03 2.07; O 2.28 -0.48 -1.35; Si -1.17 -0.65 -2.34; O 0.18 0.12 -2.82; O 0.99 -0.76 2.55; Si 1.63 0.64 -2.31; O 1.61 2.01 -1.44; O -0.88 -2.17 -1.83; Si 2.19 0.17 2.00; Si 1.68 2.53 0.10; O 0.01 -3.01 0.57; O -2.39 -1.95 0.39; Si -1.28 -2.83 -0.39; Si -0.51 -0.46 3.13; O 3.19 -0.70 1.07"}, "hops": [{"top_eV": 0.64, "neighbours_at_the_top_Å": "O 2.25, O 2.25, O 2.41", "next_site_eV": 0.51, "neighbours_there_Å": "O 2.08, O 2.23, Si 2.35, O 2.63", "guest_moves_Å": 3.6, "film's_largest_move_Å": 0.4, "lesser_sites_passed": 3}, {"top_eV": 1.05, "neighbours_at_the_top_Å": "O 2.32, O 2.33, O 2.58, O 2.63, Si 2.77", "next_site_eV": 0.84, "neighbours_there_Å": "O 2.17, O 2.19, Si 3.02", "guest_moves_Å": 3.1, "film's_largest_move_Å": 0.4, "lesser_sites_passed": 1}, {"top_eV": 1.23, "neighbours_at_the_top_Å": "O 2.20, O 2.23, Si 2.34", "next_site_eV": 0.38, "neighbours_there_Å": "O 2.19, O 2.23, Si 2.40", "guest_moves_Å": 4.3, "film's_largest_move_Å": 0.5, "lesser_sites_passed": 2}, {"top_eV": 0.68, "neighbours_at_the_top_Å": "O 2.42, O 2.42, Si 2.47, O 2.55, O 2.63", "next_site_eV": 0.54, "neighbours_there_Å": "Si 2.40, O 2.45, O 2.47, O 2.65", "guest_moves_Å": 2.2, "film's_largest_move_Å": 0.4}, {"top_eV": 0.97, "neighbours_at_the_top_Å": "O 2.12, O 2.33", "next_site_eV": 0.39, "neighbours_there_Å": "O 2.09, Si 2.28, O 2.34, O 2.57", "guest_moves_Å": 2.9, "film's_largest_move_Å": 0.5, "lesser_sites_passed": 1}, {"top_eV": 0.6, "neighbours_at_the_top_Å": "Si 2.37, O 2.42, O 2.50, O 2.62", "next_site_eV": 0.59, "neighbours_there_Å": "Si 2.41, O 2.45, O 2.51", "guest_moves_Å": 1.3, "film's_largest_move_Å": 0.3}], "film's_bonds_changed_at_the_end": "none", "lasting_change_in_the_film_eV": 0.0}}, "cell 2": {"search": "245 pulls and 20 bands met 48 sites and 19 converged saddles, in 5,065 force calls, of which the last 3,826 gained little or nothing.", "barrier_eV": {"r²SCAN": 0.6, "r²SCAN+rVV10": 0.61, "PBEsol": 0.58, "HSE06": 0.51, "DD-PBE0": 0.48}, "r²SCAN": {"lowest_site": {"film's_bonds_changed": "none", "neighbours_Å": "O 2.13, O 2.29, Si 2.34", "guest's_Bader_charge_e": 0.05, "cell's_moment_μB": 0, "highest_filled_level": {"over_the_film's_valence_edge_eV": 3.02, "share_on_the_guest": 0.85}, "film's_strain_energy_eV": 0.98, "atoms_within_3.6_Å_of_the_guest_xyz": "O 1.78 0.85 0.82; O -2.08 -0.90 -0.30; Si 1.08 -0.15 2.07; O -0.37 -0.52 2.78; O -0.21 -2.63 -1.54; O -2.04 1.17 -2.10; Si -2.94 0.03 -1.34; O 2.10 -1.45 1.99; O 2.20 -2.06 -1.22; O -0.83 2.49 1.98; Si 1.13 -2.35 -2.39; Si -2.73 -2.24 0.45; Si 3.41 0.92 0.70"}, "highest_top": {"distance_from_the_lowest_site_Å": 3.0, "film's_bonds_changed_since_then": "none", "neighbours_Å": "O 2.11, O 2.30", "guest's_Bader_charge_e": 0.08, "cell's_moment_μB": 0, "highest_filled_level": {"over_the_film's_valence_edge_eV": 3.53, "share_on_the_guest": 0.88}, "film's_strain_energy_eV": 0.55, "atoms_within_3.6_Å_of_the_guest_xyz": "O -1.58 -1.37 -0.28; O 0.30 1.55 1.67; Si -2.03 -0.33 -1.53; O -2.37 1.27 -1.41; Si -0.93 1.26 2.72; Si 1.07 2.86 1.05; O 2.23 2.34 0.04; O 0.48 1.05 -3.04; O -1.28 -0.78 -2.90; O -2.37 0.77 2.14; Si -2.58 -2.33 0.59"}, "hops": [{"top_eV": 0.43, "neighbours_at_the_top_Å": "O 2.26, O 2.59, O 2.64", "next_site_eV": 0.12, "neighbours_there_Å": "O 2.07, O 2.10, Si 2.30", "guest_moves_Å": 2.7, "film's_largest_move_Å": 0.5, "lesser_sites_passed": 1}, {"top_eV": 0.6, "neighbours_at_the_top_Å": "O 2.11, O 2.30", "next_site_eV": 0.18, "neighbours_there_Å": "O 2.25, Si 2.43, O 2.46, O 2.63", "guest_moves_Å": 1.8, "film's_largest_move_Å": 0.6}, {"top_eV": 0.47, "neighbours_at_the_top_Å": "O 2.23, O 2.26, Si 2.37", "next_site_eV": 0.23, "neighbours_there_Å": "O 2.43, O 2.48, Si 2.54, O 2.62", "guest_moves_Å": 4.0, "film's_largest_move_Å": 0.4, "lesser_sites_passed": 4}, {"top_eV": 0.58, "neighbours_at_the_top_Å": "O 2.24, O 2.44", "next_site_eV": 0.46, "neighbours_there_Å": "O 2.14, Si 2.37, O 2.39, O 2.50", "guest_moves_Å": 3.1, "film's_largest_move_Å": 0.4, "lesser_sites_passed": 1}, {"top_eV": 0.59, "top_is": "the highest point of a pull or a band, as no saddle converged", "neighbours_at_the_top_Å": "O 2.28, Si 2.47, O 2.51, O 2.62, Si 2.68", "next_site_eV": 0.17, "neighbours_there_Å": "O 2.15, O 2.15", "guest_moves_Å": 3.9, "film's_largest_move_Å": 0.5, "lesser_sites_passed": 1}, {"top_eV": 0.52, "neighbours_at_the_top_Å": "O 2.27, O 2.47, Si 2.70", "next_site_eV": 0.4, "neighbours_there_Å": "O 2.27, O 2.44", "guest_moves_Å": 1.6, "film's_largest_move_Å": 0.3}], "film's_bonds_changed_at_the_end": "none", "lasting_change_in_the_film_eV": 0.0}}}, "run_times": ["further relaxations at one charge, in r²SCAN at the searches' cutoff, in our DFT code, 2 runs (121 atoms): 66 to 71 s each on one H100.", "a stretch of the search for hops, in r²SCAN at the searches' cutoff, in our DFT code, 2 runs (121 atoms): 593 to 701 s each on one H100.", "single points in r²SCAN, with the search for lower states, in our DFT code, 6 runs (120 to 121 atoms): 153 to 1,019 s each on 8 vCPUs (AMD EPYC 9755).", "single points in r²SCAN, then r²SCAN+rVV10, then PBEsol, with the search for lower states, in our DFT code, 6 runs (121 atoms): 253 to 446 s each on 8 vCPUs (AMD EPYC 9755).", "single points in HSE06, then DD-PBE0, with the search for lower states, in our DFT code, 6 runs (121 atoms): 30 to 41 s each on one H100.", "relaxations of the film with the guest taken out, in r²SCAN at the searches' cutoff, in our DFT code, 2 runs (120 atoms): 120 to 157 s each on 4 vCPUs (AMD EPYC 9755)."]}